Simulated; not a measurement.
{"formula": "SrOsO4", "space_group": "Pbcm", "property": "relaxed structure and formation energy", "method": {"name": "r²SCAN", "program": "dft", "known_error": "On oxides and halides in our tests, it missed measured formation enthalpies by 0.07 eV per atom and volumes by 1% on average. Its competing phases and elements may have used any of our builds. Put on one zero, their energies agreed within 0.13 meV per atom in nine of ten, but about one magnetic run in fifty ended in another state."}, "notes": ["A learned potential took the relaxation's first steps, and DFT finished it. No distortion of lower symmetry was looked for, except any that an order of spins or orbitals brings, so the crystal may be unstable against one.", "The hull is built from a list of measured and predicted phases of these elements, in the same method. Most of those were relaxed by a learned potential and then loosely by DFT, which in a few left the potential's cell as it was.", "In our tests the cohesive energies of 22 transition metals missed by 0.4 eV per atom on average, and a compound carries its elements' errors in proportion.", "A label such as O1 counts that element's sites, in the structure's order.", "The formation energy is relative to fcc Sr (ferromagnetic in r²SCAN, unlike the real metal; the moments lower that metal by about 8 meV per Sr atom), hcp Os and O₂ molecules.", "Without a U, r²SCAN can turn an insulating oxide or halide with moments into a metal.", "The magnetic orders were compared without spin–orbit coupling, which is strong on Os, and can change which is lowest.", "r²SCAN can give a metal moments that are too large, or that the real one lacks, and can choose the wrong order."], "caution": "Some of these results are doubtful; see the notes after them.", "structure": {"cell": {"a": 5.446, "b": 7.441, "c": 7.393}, "sites": [["Sr", "4d", 0.4734, 0.19, 0.25], ["Os", "4a", 0, 0, 0], ["O", "4c", 0.138, 0.25, 0], ["O", "4d", 0.1093, 0.5224, 0.25], ["O", "8e", 0.3025, 0.5781, 0.5723]], "relaxed_in": "r²SCAN", "before_relaxation": {"source": "a guess, made by putting other elements into another crystal's structure, and relaxing or resizing it with learned potentials", "space_group": "Pbcm", "cell": {"a": 5.407, "b": 7.42, "c": 7.433}, "sites": [["Sr", "4d", 0.4683, 0.1926, 0.25], ["Os", "4a", 0, 0, 0], ["O", "4c", 0.1446, 0.25, 0], ["O", "4d", 0.1178, 0.5267, 0.25], ["O", "8e", 0.2962, 0.5812, 0.5715]]}}, "values": {"formation_energy_eV_per_atom": -1.901, "energy_above_hull_meV_per_atom": 1, "cohesive_energy_eV_per_atom": 5.45, "band_gap_eV": 0.0, "states_at_fermi_level_per_eV_per_atom": 0.21, "unenhanced_sommerfeld_coefficient_mJ_per_K2_per_mol_of_atoms": 0.49, "density_g_per_cm3": 7.58, "volume_Å3_per_atom": 12.48, "magnetic_order": "antiferromagnetic", "kind_of_order_is_decided_in_this_method": true, "net_moment_μB_per_formula_unit": 0.0, "formation_energy_with_spin_orbit_eV_per_atom": -1.91, "band_gap_with_spin_orbit_eV": 0.0, "states_at_fermi_level_with_spin_orbit_per_eV_per_atom": null, "dimensions_of_bonding": 3, "is_polar": false, "nearest_neighbours_Å": {"Os–O": 1.83, "Sr–O": 2.49}, "neighbours": {"Sr": "10 O (9 at 2.49 to 2.80 and 1 at 3.17 Å) [1 more O at 3.41 Å]", "Os": "6 O (2 at 1.83, 2 at 1.95 and 2 at 2.01 Å) [OsO₆ octahedron]", "O1": "2 Os at 2.01 Å (136° apart) and 2 Sr at 2.64 Å", "O2": "2 Os at 1.95 Å (143° apart) and 2 Sr at 2.59 and 3.17 Å", "O3": "1 Os at 1.83 Å and 3 Sr (1 at 2.49, 1 at 2.56 and 1 at 2.80 Å)"}, "shortest_distances_of_other_pairs_Å": {"Sr–Os": 3.47, "Os–Os": 3.7, "Sr–Sr": 3.73}, "lowest_mixture_of_other_formulas": [{"formula": "Sr3Os2O9", "space_group": "R-3m", "share_of_atoms": 0.614, "formation_energy_eV_per_atom": -2.127, "structure_is_from": "our own calculations"}, {"formula": "Sr4Os6O19", "space_group": "I23", "share_of_atoms": 0.254, "formation_energy_eV_per_atom": -1.815, "structure_is_from": "Alexandria"}, {"formula": "OsO4", "space_group": "C2/c", "share_of_atoms": 0.132, "formation_energy_eV_per_atom": -1.023, "structure_is_from": "the Materials Project"}], "energy_above_that_mixture_meV_per_atom": 1}, "notes_on_the_results": {"notes": ["The values with spin–orbit coupling rest on a further run, with no atom moved and the spins started along c. All the others leave it out. The states vary steeply with energy near the Fermi level, so their average can be far from the density at that level itself.", "The states at the Fermi level are averaged over about 0.1 eV. Its bands overlap so little that this average may be what gives it most of them, so they and the Sommerfeld coefficient are only rough.", "Through its 10 O, Sr shares faces with 4 Sr, edges with 2 Sr and 6 Os, and corners with 2 Os. Through its 6 O, Os shares edges with 6 Sr, and corners with 2 Sr and 4 Os (Os–O–Os 136 to 143°).", "Learned potentials relaxed some other structures of this formula and put them higher, and DFT didn't calculate them, so one may still be lower. The nearest is in space group C2/c, and is estimated to lie about 20 meV per atom higher.", "The relaxed crystal is itself among the listed phases, one built by analogy with a form of SrUO₄.", "Any gap is under 0.05 eV, as the valence and conduction bands touch or nearly do.", "With spin–orbit coupling it has no gap, as the valence and conduction bands overlap by at least 0.08 eV. Without it there is none, as they overlap by at least 0.02 eV. The two overlaps come from different k-points, so a change in them needn't all be the coupling's."]}, "run_times": {"relaxation_and_ground_state": ["The learned potential PET-MAD, first guess at the structure, which DFT may not use (24 atoms): 12 s on 4 vCPUs (AMD EPYC).", "r²SCAN single point, 2 runs (24 atoms): 29 s (96 k-points, light settings) and 40 s (45 k-points, spin-polarised) on 4 vCPUs (Intel Xeon).", "r²SCAN single point, 24 runs (spin-polarised): from 8 s (24 atoms, 108 k-points, light settings) to 1.9 min (24 atoms, 300 k-points) on 16 vCPUs, summing to 16 min.", "r²SCAN relaxation, 5 runs (24 atoms, spin-polarised): from 15 s (128 k-points, 6 steps) to 3.3 min (128 k-points, 9 steps) on 16 vCPUs, summing to 6.7 min.", "r²SCAN single point with band energies, 3 runs (24 atoms, 300 k-points, spin-polarised): from 18 s (bands at 9 k-points) to 73 s (bands at 39 k-points) on 16 vCPUs, summing to 2.7 min.", "r²SCAN single point with density of states (24 atoms, 64 k-points, 512-point k-mesh for the density of states, spin-polarised): 59 s on 16 vCPUs (Intel Xeon).", "r²SCAN+SOC single point with density of states (24 atoms, 64 k-points, 512-point k-mesh for the density of states): 2.2 min on 16 vCPUs (Intel Xeon).", "r²SCAN+SOC single point with band energies (24 atoms, 64 k-points, bands at 19 k-points): 43 s on 16 vCPUs (Intel Xeon).", "Together these used 7.9 vCPU-hours."]}}